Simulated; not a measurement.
{"fragment": "SiH4", "formula": "SiH4", "face": "NiSi(010)", "about": "Part of a network of reactions for the thermal atomic layer deposition of NiSi on itself. The slab was cut from the crystal at rev-vdW-DF2's lattice (a = 5.156, b = 3.364, c = 5.600 Å), and is 6.7 Å thick, with its lowest 40% of atoms held and Ni and Si outermost. In rev-vdW-DF2 its surface energy is 16% above that of the lowest face that was tried, (111), at chemical potentials midway between those of the film's equilibria with its two neighbouring solids. In rev-vdW-DF2's tests of this slab with Cl, CO and an adatom, a finer k-mesh than the energies' moved an energy of adsorption by up to 0.01 eV (0.9%), a wider cell (where the site was the same) by 0.05 eV (3.9%), and more held layers by 0.03 eV (2.3%), where the percentages are of those energies' mean size. Large adsorbates in the wide cell also shift the top atoms sideways, by up to 0.5 Å, which those tests don't cover. ", "method": "Plane-wave PAW DFT. rev-vdW-DF2 made the structures and vibrations, from starts that learned potentials proposed, and r²SCAN+rVV10, optB88-vdW and RPBE are single points on those structures. optB88-vdW is close kin to rev-vdW-DF2, so their agreement shows little, and RPBE has no dispersion, so it binds large fragments too weakly. A star marks what is adsorbed. Each fragment is alone in its cell on a clean face, where a film that grows is crowded and rough. Energies are electronic, with no zero-point energy unless they say so. The slab is Ni40Si40, with its lowest 32 atoms held, in a cell of 1.16 nm² by 22.5 Å, with a dipole correction. Its k-mesh is 2×2 shifted for structures and 3×3 shifted for energies, which are extrapolated from a Gaussian smearing of 0.2 eV. Each energy had a search for lower electronic states. rev-vdW-DF2's also tested for a magnet, and the other methods have spin only where it found one. Free molecules and solids were relaxed in rev-vdW-DF2 too, in cells and meshes of their own, and each method has one cutoff for them and the slab. Atoms count as bonded within 1.22 times the sum of their covalent radii plus 0.1 Å, and hollows of different stacking aren't told apart. Wavenumbers are with the slab held still, so by the reduced mass the stretch of a bond to one of its atoms is too low, by up to about half where that atom is much the lighter.", "search": "The learned potential PET-MAD relaxed 32 starts, which were made by bringing the free molecule down onto the face, and as that could put its centre on the slab, 24 more that were docked. It then tried 16 changes to the lowest. Another learned potential relaxed 96 more starts. DFT relaxed 3 of the proposed structures.", "known_errors": ["Against 9 binding energies of H, O and small molecules on Ru, Rh and Ir, derived from measurements, the mean absolute error was 0.33 eV (29% of the mean size) in rev-vdW-DF2, 0.49 (43%) in r²SCAN+rVV10, 0.33 (29%) in optB88-vdW and 0.29 (25%) in RPBE. In rev-vdW-DF2, all of them were too strong. RPBE's error is mostly that of NH₃ and two alkanes, which it binds too weakly or not at all. In rev-vdW-DF2, 7 differences between them of over 0.2 eV (0.61 on average) were 25% off, and 100% had the right sign. So rev-vdW-DF2 missed our pass mark (0.2 eV and 25%, with differences under 50% off and 85% right in sign). Trends between faces are barely tested. No measured case had a halogen, a precursor or a large ligand, or was on Mo or a compound.", "A random 75 early fragments were searched again, about three times as hard and from another seed. In rev-vdW-DF2 that found a state over 0.1 eV lower (3% of a mean formation energy) in 6 of them, by at most 0.8 eV. The larger ones among them had had about 50 to 65 starts on PET-MAD, where later ones have 112."], "adsorption_energy_eV": {"reaction": "SiH4(g) → SiH4*", "rev-vdW-DF2": -0.81, "r²SCAN+rVV10": -0.99, "optB88-vdW": -0.69, "RPBE": -0.23, "range": "0.76 eV, 112% of their mean size (0.30 eV without RPBE)", "signs": "agree"}, "desorption": {"about": "Whole, by detailed balance with an ideal gas, assuming that every collision sticks with no barrier, on 15 sites a nm². It may react sooner. The adsorbate's atoms vibrate harmonically on a rigid slab, with imaginary modes and those under 50 cm⁻¹ raised to that, which understates the entropy of what is loosely bound.", "°C": [200, 300, 400], "rev-vdW-DF2_zero_point_change_on_adsorbing_eV": 0.03, "free_energy_of_adsorption_at_10_Pa_eV": {"rev-vdW-DF2": [0.34, 0.57, 0.81], "r²SCAN+rVV10": [0.16, 0.39, 0.63], "optB88-vdW": [0.45, 0.69, 0.92]}, "log10_rate_constant_per_s": {"rev-vdW-DF2": [7.8, 9.2, 10.1], "r²SCAN+rVV10": [5.8, 7.6, 8.8], "optB88-vdW": [9.0, 10.2, 11.0], "range": [3.2, 2.6, 2.2]}, "unbound_at_this_structure_or_too_weakly_bound_for_a_rate_in": ["RPBE"]}, "in_rev-vdW-DF2": {"bonded": "Si to 2 Ni; H to 1 Ni (×2)", "bonds_to_the_slab_Å": {"Si1–Ni(s)": [2.31, 2.4], "H3–Ni(s)": [1.61], "H5–Ni(s)": [1.6]}, "own_bonds_Å": {"Si1–H2": 1.49, "Si1–H3": 1.7, "Si1–H4": 1.5, "Si1–H5": 1.68}, "bader_charge_e": -0.04, "bader_charges_e": {"Si1": 2.2, "H2": -0.64, "H3": -0.46, "H4": -0.65, "H5": -0.49}, "work_function_eV": {"clean": 5.01, "with_it": 4.88}, "d_band_centre_of_the_bonded_atoms_when_clean_eV": -1.77, "largest_move_of_a_slab_atom_Å": 0.26, "wavenumbers_cm-1": "100 162 255 301 441 568 655 766 899 1082 1200 1501 1507 2124 2151", "poses_and_their_eV_above_it_on_the_structures_mesh": [["Si to 2 Ni; H to 1 Ni (×2)", 0.0], ["Si to 1 Ni; H to 1 Ni; H to 1 Si", 0.35]], "structure_Å": "Si1 0.00 0.00 2.09; H2 1.01 -0.42 3.11; H3 0.79 1.45 1.66; H4 -1.22 0.50 2.79; H5 -0.58 -1.52 1.68; Ni(s) -0.09 -1.42 0.16; Ni(s) 0.48 1.09 0.12"}, "doubts": ["Some of these results are doubtful; see the notes after them."], "notes_on_the_results": {"doubts": ["In DFT 1 of its 3 starts didn't stay whole, and the lowest of those became SiH3* + H*, so this minimum may be a high and short-lived one, whose energy is no guide to how strongly the face binds it."]}, "run_times": ["a search for a fragment's poses with the learned potential PET-MAD (85 atoms): 318 s on 16 vCPUs (Intel Xeon).", "relaxations with a learned potential, and not DFT (85 atoms): 12 s on one shared H100.", "rev-vdW-DF2 relaxation of a slab, 4 runs (80 to 85 atoms): 40 to 123 s each on 16 vCPUs (Intel Xeon).", "rev-vdW-DF2 single point on a slab, with a search for lower electronic states, 3 runs (80 to 85 atoms): 25 to 288 s each on 16 vCPUs (AMD EPYC, Intel Xeon).", "r²SCAN+rVV10 single point on a slab, with a search for lower electronic states, 2 runs (80 to 85 atoms): 139 to 243 s each on 16 vCPUs (AMD EPYC, Intel Xeon).", "optB88-vdW single point on a slab, with a search for lower electronic states, 2 runs (80 to 85 atoms): 48 to 126 s each on 16 vCPUs (Intel Xeon).", "RPBE single point on a slab, with a search for lower electronic states, 2 runs (80 to 85 atoms): 28 to 68 s each on 16 vCPUs (AMD EPYC, Intel Xeon).", "rev-vdW-DF2 force constants of an adsorbate by finite differences in the DFT code (85 atoms): 741 s on 16 vCPUs (Intel Xeon)."]}